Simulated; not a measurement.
{"formula": "Mo5Si3", "space_group": "P6_3/mcm", "property": "Bader charges", "method": {"name": "r²SCAN, with Bader's analysis of the density", "program": "our DFT code", "known_error": "In our tests on over 100 crystals, our DFT code's and VASP's mean charges of an element differed by 0.01 e in the median, and by about 0.3 e at most, in perchlorates, where our DFT code's match a calculation with all the electrons."}, "notes": ["Sites are numbered by element in the order of the structure's list, and are given only where an element's atoms differ by 0.05 e or more.", "A Bader charge is not an oxidation state: in a salt it's usually smaller, and in an alloy it also counts how the atoms share the space.", "Our own script averages the atoms' charges, and gives any maximum of the density on a bond between two like atoms of a non-metal or metalloid to those atoms.", "Electrons between the atoms, as in an electride, count as an atom's unless the density has a maximum there.", "The remaining notes are on the crystal's structure and ground state.", "A real form can lie above another if it is made at high pressure or temperature. DFT can also misrank two forms, as r²SCAN puts rutile above anatase, and hcp Co above bcc."], "values": {"mean_charges_e": {"Mo": 0.36, "Si": -0.6}, "charges_of_unlike_sites_e": {"Mo1": 0.32, "Mo2": 0.39}, "mean_basin_volumes_Å3": {"Mo": 14.8, "Si": 13.8}}, "structure": {"cell": {"a": 7.268, "c": 5.035}, "sites": [["Mo", "4d", "1/3", "2/3", 0], ["Mo", "6g", 0.2405, 0, 0.25], ["Si", "6g", 0.6058, 0, 0.25]], "relaxed_in": "r²SCAN", "starting_structure": "a calculated one from the Alexandria database"}, "ground_state": {"method": "r²SCAN", "program": "our DFT code", "energy_above_hull_meV_per_atom": 101, "magnetic_order": "none"}, "notes_on_the_results": {"notes": ["The remaining notes are on the crystal's structure and ground state.", "The crystal lies 101 meV per atom above another structure of this formula, a measured one (COD 1537674) in space group I4/mcm."]}, "run_times": {"this_property": ["Our DFT code, r²SCAN single point with Bader charges (16 atoms, 490 k-points): 46 s on 4 vCPUs (AMD EPYC)."]}}